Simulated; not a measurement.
{"formula": "CaV2O6", "space_group": "C2/m", "property": "pair of antisites", "of": {"defect": "Ca and V on each other's sites", "charge": 0}, "method": {"name": "r²SCAN supercell, relaxed in a fixed cell", "program": "dft", "known_error": "It wasn't checked against measurement; in seven tests a larger cell changed it by up to 0.34 eV, and may change it by more where the two atoms aren't neighbours or leave their sites."}, "notes": ["Two nearby atoms of unlike elements, from among Ca and V, were exchanged in a supercell of 72 atoms that repeats every 10.2 Å, and all atoms were relaxed in the fixed cell.", "Only the neutral defect was calculated, though in a crystal with a gap a charged one may cost less.", "The remaining notes are on the crystal's structure and ground state.", "In our tests on thirteen oxides of pentavalent V, the gap in r²SCAN was from 13% narrower than the measured one to 30% wider, and more often wider."], "caution": "The crystal's structure or ground state is in some doubt; see the notes after the results.", "values": {"energy_to_exchange_two_nearby_atoms_eV": 4.03}, "structure": {"cell": {"a": 10.114, "b": 3.636, "c": 7.132, "beta": 103.49}, "sites": [["Ca", "2a", 0, 0, 0], ["V", "4i", 0.2363, 0, 0.6712], ["O", "4i", 0.0903, 0, 0.7284], ["O", "4i", 0.246, 0, 0.3964], ["O", "4i", 0.3601, 0, 0.8739]], "relaxed_in": "r²SCAN", "starting_structure": "a calculated one from the Materials Project"}, "ground_state": {"method": "r²SCAN", "program": "dft", "energy_above_hull_meV_per_atom": 0, "magnetic_order": "none"}, "notes_on_the_results": {"notes": ["The cheapest pair is Ca–V (3.72 Å), whose exchange takes 4.03 eV.", "The mean distance to the atoms that were nearest to each site goes from 2.34 to 1.94 Å with V on Ca's site and from 1.65 to 2.17 Å with Ca on V's site. The distances that shorten by 0.4 Å or more, to under 3.6 Å, are 1 O–V from 2.33 to 1.61 Å, 2 O–V from 2.35 to 1.79 Å, 1 Ca–O from 3.30 to 2.75 Å, 1 Ca–O from 3.83 to 3.39 Å, 2 O–V from 3.95 to 3.33 Å, 4 O–O from 3.31 to 2.61 Å and 7 more, which may include new bonds. One O atom moves by 0.9 Å.", "The crystal's gap in r²SCAN is 3.20 eV, and the swap leaves 4.0 electrons in it, about 1.4 eV above the valence band, and 2.0 electrons in it, about 1.7 eV above the valence band, and 2.0 empty states in it, about 2.2 eV above the valence band, and 2.0 empty states in it, about 2.9 eV above the valence band. Further empty levels lie down to about 0.2 eV under the conduction band.", "A learned potential (PET-OMat) finds the crystal itself ready to distort, which may be its own error, so DFT started from the undistorted crystal. Other minima weren't looked for, and one may be lower. Also relaxed: Ca–V (3.61 Å), 0.66 eV higher.", "The remaining notes are on the crystal's structure and ground state.", "Only estimates put some other structures of this formula higher, so one may still be lower. They rest partly on a stored DFT result in the DFT code's r²SCAN, and partly on a structure that a learned potential relaxed, and DFT didn't."]}, "run_times": {"this_property": ["The learned potential PET-OMat, relaxations of a supercell with an antisite pair (72 atoms, 2 defect positions): 83 s on 16 vCPUs (AMD EPYC).", "r²SCAN relaxation in a fixed cell, 3 runs (72 atoms, 9 k-points): from 1.7 min (6 steps) to 13 min (16 steps) on 16 vCPUs (AMD EPYC), summing to 24 min.", "r²SCAN single point, 5 runs (72 atoms): from 74 s to 1.8 min (both of those: 9 k-points, spin-polarised) on 16 vCPUs (AMD EPYC), summing to 7.2 min.", "r²SCAN single point, 2 runs (9 atoms): 4 s (144 k-points) and 6 s (72 k-points) on 4 vCPUs (AMD EPYC).", "Together these used 8.7 vCPU-hours.", "Its runs, timed or not, include those on the perfect crystal."]}}